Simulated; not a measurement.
{"formula": "Mn3Fe", "space_group": "P4/mmm", "property": "relaxed structure and formation energy", "method": {"name": "r²SCAN", "program": "dft", "known_error": "On magnetic metals in our tests, it missed measured formation enthalpies by 0.08 eV per atom and volumes by 2% on average. Its competing phases and elements may have used any of our builds. Put on one zero, their energies agreed within 0.13 meV per atom in nine of ten, but about one magnetic run in fifty ended in another state."}, "notes": ["A learned potential took the relaxation's first steps, and DFT finished it. No distortion of lower symmetry was looked for, except any that an order of spins or orbitals brings, so the crystal may be unstable against one.", "The hull is built from a list of measured and predicted phases of these elements, in the same method. Most of those were relaxed by a learned potential and then loosely by DFT, which in a few left the potential's cell as it was.", "In our tests the cohesive energies of 22 transition metals missed by 0.4 eV per atom on average, and a compound carries its elements' errors in proportion.", "The states at the Fermi level are averaged over about 0.1 eV.", "A label such as Mn1 counts that element's sites, in the structure's order.", "The formation energy is relative to antiferromagnetic δ-Mn (lower in r²SCAN than its usual form) and ferromagnetic bcc Fe.", "r²SCAN puts the magnetic metals Cr, Fe and Co too low in energy beside many of their compounds, so one that has been made can seem unstable, most of all where that element is among its competing phases. In our tests, the formation energies of CoSb, Co₂P, Zr₂Co, HfCo₂, FeGe, FeSi and Cr₃Si lay about 0.1 to 0.2 eV per atom above measured ones, but those of Pt's alloys with Cr or Fe (CrPt₃, FePt, FePt₃ and Fe₃Pt) lay about as far below.", "r²SCAN can give a metal moments that are too large, or that the real one lacks, and can choose the wrong order.", "r²SCAN's large moments on Mn made several metals' volumes over 5% too large in our tests."], "values": {"formation_energy_eV_per_atom": 0.049, "energy_above_hull_meV_per_atom": 49, "cohesive_energy_eV_per_atom": 3.54, "band_gap_eV": 0.0, "states_at_fermi_level_per_eV_per_atom": 0.5, "unenhanced_sommerfeld_coefficient_mJ_per_K2_per_mol_of_atoms": 1.19, "density_g_per_cm3": 6.7, "volume_Å3_per_atom": 13.68, "magnetic_order": "ferrimagnetic", "kind_of_order_is_decided_in_this_method": true, "net_moment_μB_per_formula_unit": 6.16, "dimensions_of_bonding": 3, "is_polar": false, "nearest_neighbours_Å": {"Mn–Fe": 2.63, "Mn–Mn": 2.69}, "neighbours": {"Mn1": "12 Mn (8 at 2.69 and 4 at 2.74 Å) [cuboctahedron]", "Mn2": "4 Fe at 2.63 Å and 8 Mn (4 at 2.69 and 4 at 2.74 Å) [cuboctahedron]", "Fe": "8 Mn at 2.63 Å and 4 Fe at 2.74 Å [cuboctahedron]"}, "lowest_mixture_of_other_formulas": [{"formula": "Mn", "share_of_atoms": 0.75}, {"formula": "Fe", "share_of_atoms": 0.25}], "energy_above_that_mixture_meV_per_atom": 49}, "structure": {"cell": {"a": 2.74, "c": 7.288}, "sites": [["Mn", "1a", 0, 0, 0], ["Mn", "2h", 0.5, 0.5, 0.2555], ["Fe", "1b", 0, 0, 0.5]], "relaxed_in": "r²SCAN", "before_relaxation": {"source": "a calculated one from the Alexandria database", "space_group": "P4/mmm", "cell": {"a": 2.518, "c": 7.022}, "sites": [["Mn", "1a", 0, 0, 0], ["Mn", "2h", 0.5, 0.5, 0.2502], ["Fe", "1b", 0, 0, 0.5]]}}, "notes_on_the_results": {"notes": ["Another structure of this formula, one built by analogy with a form of FeNi₃, in space group P4/mmm too, is level with the crystal, and its volume is about 4% smaller."]}, "run_times": {"relaxation_and_ground_state": ["The learned potential PET-OMat, first guess at the structure, which DFT may not use (4 atoms): 9 s on 4 vCPUs (AMD EPYC).", "r²SCAN single point, 3 runs (4 atoms, spin-polarised): from 67 s (196 k-points) to 2.1 min (768 k-points, light settings) on 4 vCPUs (Intel Xeon), summing to 5.3 min.", "r²SCAN relaxation, 2 runs (4 atoms, spin-polarised): 19 s (726 k-points, 4 steps) and 32 s (864 k-points, 9 steps) on 4 vCPUs (Intel Xeon).", "r²SCAN relaxation, 5 runs (spin-polarised): from 8 s (8 atoms, 350 k-points, 5 steps) to 38 s (8 atoms, 360 k-points, 12 steps) on 16 vCPUs, summing to 2.0 min.", "r²SCAN single point, 22 runs (spin-polarised, light settings): from 10 s (4 atoms, 588 k-points) to 34 s (8 atoms, 400 k-points) on 4 vCPUs (Intel Xeon), summing to 7.7 min.", "r²SCAN single point, 4 runs (8 atoms, spin-polarised): from 8 s (400 k-points, light settings) to 20 s (810 k-points) on 16 vCPUs (Intel Xeon), summing to 61 s.", "r²SCAN single point with band energies (4 atoms, 3,888 k-points, bands at 355 k-points, spin-polarised): 6 s on 16 vCPUs (AMD EPYC).", "Together these used 1.8 vCPU-hours."]}}